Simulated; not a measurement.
{"formula": "SrLaAgSe2S", "space_group": "Cmcm", "property": "point defect", "of": {"defect": "Sr vacancy"}, "method": {"name": "HSE06 supercell at one k-point, with the atoms held where r²SCAN+rVV10 left them after a search in PBEsol, and corrected for its size", "program": "VASP 6.6.1, with our DFT code for the band gap and the permittivities, and pydefect 0.10.1 for the correction", "known_error": "This sort of defect wasn't checked systematically, but donors' levels deeper than 0.1 eV were 0.3 eV from measured ones on average, and anion vacancies' 0.5 eV; it binds localised holes less deeply than our study in r²SCAN, by up to 2 eV in the widest gaps."}, "notes": ["Charges from +2 to −2 were calculated, in a supercell of 60 atoms whose images lie 10.8 Å apart. There, at one mean-value k-point, away from Γ, VASP relaxed 27 defect structures with PBEsol, and then, with r²SCAN+rVV10, the best at each charge that the defect held. A relaxation stops, often at its first step in the second functional, once it is predicted to gain under 4 meV more in the first or 8 meV in the second, and that gain is counted. One that runs out of steps may have up to 50 meV left. The size correction (after Kumagai and Oba) uses a static permittivity of 12.6 to 18.0 by axis.", "Only the nearest neighbours are listed, so longer bonds may be left out.", "The remaining notes are on the crystal's structure and ground state.", "r²SCAN+rVV10 puts Cu's and Ag's filled d levels too high, so such a compound's gap is typically 0.6 to 1.1 eV too narrow, and can close."], "caution": "Some of these results are doubtful; see the notes after them.", "values": {"host_band_gap_eV": 2.31, "stable_charges": null, "transition_levels": [{"charges": "+2/-1", "above_valence_band_eV": null, "below_conduction_band_eV": null}, {"charges": "-1/-2", "above_valence_band_eV": 0.46, "below_conduction_band_eV": 1.85}]}, "structure": {"cell": {"a": 4.251, "b": 13.63, "c": 10.77}, "sites": [["Ag", "4c", 0, 0.4772, 0.25], ["Sr", "4c", 0, 0.7426, 0.25], ["La", "4a", 0, 0, 0], ["Se", "8f", 0, 0.352, 0.065], ["S", "4c", 0, 0.0852, 0.25]], "relaxed_in": "r²SCAN+rVV10", "starting_structure": "a calculated one from the Open Quantum Materials Database"}, "ground_state": {"method": "r²SCAN+rVV10", "program": "our DFT code", "energy_above_hull_meV_per_atom": 26, "magnetic_order": "none"}, "notes_on_the_results": {"notes": ["VASP then ran HSE06 on four of the defect's structures and on the perfect cell, with the atoms held. Those are the states that were stable in r²SCAN or might become so, and the hybrid hasn't tested any other charge. The valence-band top is the perfect cell's highest level, moved by r²SCAN's step from its k-point to the true top, and the gap of 2.3 eV is HSE06's by our DFT code.", "As the Fermi level rises through the gap, the defect's charge seems to go from +2 to −1, then −2. (+2/−1) isn't settled: at a charge of +1, its electron might trap itself in so polar a crystal, and no distortion that would trap it was calculated. The charge of +2 may not be stable at all, since the state at a charge of 0 may lie lower. The charge of −1 may not be stable at all, since the state at a charge of +1 may lie lower. (−1/−2) lies 0.46 eV above the valence-band top and 1.85 eV below the conduction-band bottom.", "Counting from the valence-band top, the study from r²SCAN+rVV10's energies, in the same gap, has (+2/−1) unsettled at 0.11 eV; (−1/−2) at 0.65 eV. That study's energy at a charge of −1 isn't plain r²SCAN's, whose self-interaction tends to spread a carrier. The trapped hole's energy is taken from its orbital, as calculated in the same structure without that carrier. Not all of that study's levels are settled.", "At a charge of −2, its 2 nearest S (at first 3.02 Å away) move about 0.05 Å outwards, its 6 nearest Se (at first 3.27 to 3.63 Å away) move about 0.1 Å outwards, and its nearest Ag (at first 3.62 Å away) moves about 0.05 Å inwards. At a charge of −1, with one unpaired electron and 81% of the atoms' spin on two Se and one Ag, its 2 nearest S (at first 3.02 Å away) move about 0.05 Å outwards, its 6 nearest Se (at first 3.27 to 3.63 Å away) move about 0.15 Å outwards, and its nearest Ag (at first 3.62 Å away) moves about 0.05 Å inwards. At a charge of +2, one Se atom nearby moves 2.5 Å towards the site, and then has 2 Se at 2.38 to 2.46 Å.", "At a charge of −1 a carrier has a wide orbital, which in so small a cell gains up to 0.08 eV too much by exchange with itself, so it may be bound that much less. With self-interaction taken out, the study in r²SCAN traps a hole 0.65 eV from the valence-band top, at a charge of −1. Methods can differ by half an eV or more on such a carrier, even on one structure.", "At a charge of 0 or above, the vacancy's holes can bond the anions around it in many ways. So further starting structures brought those anions together, or moved one towards the empty site. The most promising new structures, if any, were also relaxed in r²SCAN+rVV10, and count where it finds them clearly lower. A still lower one isn't ruled out. Much of the conduction-band bottom lies on La, whose 4f levels r²SCAN+rVV10 misplaces, so the defect's levels are less sure than usual.", "These further numbers aren't settled. By HSE06's own states, at +2, −1 and −2, (+2/−1) lies 0.29 eV above the valence-band top. The energy of so spread a hole depends on the cell. At its one k-point, the perfect crystal's highest filled level lies 0.17 eV below the valence-band top, and the hole gains up to 0.08 eV by exchange with itself."]}, "run_times": {"this_property": ["Our DFT code, r²SCAN single point, 2 runs (12 atoms): 12 s (48 k-points) and 20 s (144 k-points) on 4 vCPUs (AMD EPYC).", "Our DFT code, r²SCAN single point with band energies, 2 runs (12 atoms, 48 k-points): 16 s (bands at 16 k-points) and 19 s (bands at 52 k-points) on 4 vCPUs (AMD EPYC).", "Our DFT code, HSE06 single point with band energies (12 atoms, 48 k-points, bands at 2 k-points): 2.5 min on 16 vCPUs (AMD EPYC).", "Our DFT code, r²SCAN single point with band energies (12 atoms, 96 k-points, bands at 4 k-points): 20 s on 4 vCPUs (AMD EPYC).", "Our DFT code, r²SCAN DFPT Γ-point phonons, permittivity and Born charges with their ground state (12 atoms, 81 k-points, further k-points of its own for the field's response): 72 s on 16 vCPUs (AMD EPYC).", "pydefect, finite-size charge corrections, 30 runs: 2 to 6 s each on 4 vCPUs, summing to 84 s.", "Its runs, timed or not, include those on the perfect crystal, and the semilocal search for the defect's structures."]}}